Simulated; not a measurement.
{"formula": "ErMn12", "space_group": "I-4m2", "property": "orbital make-up of the electronic states", "method": {"name": "r²SCAN, with Löwdin's projections of the states", "program": "our DFT code", "known_error": "In our tests on 61 crystals, our DFT code and VASP agreed within 0.05 eV on a centre and 1 point on a share nine times in ten, but another choice of orbitals often changes a share by 10 to 60% of itself, and typically moves a centre by 0.1 eV, or by 0.3 for an early metal's d and 0.7 for a metal's p."}, "notes": ["Our DFT code projects the states on free atoms' orbitals, made orthogonal by Löwdin's method, and our own script averages over energy, so counts and shares are approximate.", "A shell's centre is the mean energy of the middle 80% of its filled states, over all its element's atoms, and its marks are the means around their 10% and 90% points. Its count includes its share of the bonds, so a formally empty shell has one too.", "Energies are from the Fermi level, and states are counted down to −12 eV, or −17 for Er 5d. A shell may have gaps between its marks, so its centre is a mean and needn't be a level. Weight in a distant band can pull a mark far out, and the centre too.", "Densities of states are of both spins, and are converged to about 5%, except beside narrow peaks and in dips. Those at the Fermi level are averaged over about 0.1 eV, so beside a steep edge they take in its tail.", "The rest of the states lies in shells that aren't named, such as most elements' outer s, or in no orbital, as between the atoms. Most metals' empty p shells aren't projected on, so their neighbours' counts and shares take in part of that weight.", "The d shell of Er is wide enough to take in part of the neighbours' states, so its weight in the filled states and at the Fermi level can be too high.", "The remaining notes are on the crystal's structure and ground state.", "Er is calculated as trivalent, with its 4f electrons held in the core, so their moment and levels are left out. Its PAW file is pslibrary's, regenerated with an added f projector that was set by agreement with VASP.", "A non-collinear magnetic order, of which none was calculated, may be lower.", "r²SCAN can give a metal moments that are too large, or that the real one lacks, and can choose the wrong order.", "r²SCAN's large moments on Mn made several metals' volumes over 5% too large in our tests."], "caution": "The crystal's structure or ground state is in some doubt; see the notes after the results.", "structure": {"cell": {"a": 9.032, "c": 5.027}, "sites": [["Er", "2a", 0, 0, 0], ["Mn", "8h", 0.2464, 0.7464, 0.25], ["Mn", "8i", 0.2227, 0, 0.5275], ["Mn", "8i", 0.3515, 0, 0.0357]], "relaxed_in": "r²SCAN", "starting_structure": "a measured one from the Crystallography Open Database"}, "values": {"filled_shells": {"Er 5d": {"electrons_per_atom": 2.4, "centre_eV": -2.3, "lower_mark_eV": -4.9, "upper_mark_eV": -0.5}, "Mn 3d": {"electrons_per_atom": 5.6, "centre_eV": -3.38, "lower_mark_eV": -4.6, "upper_mark_eV": -1.4}}, "states_at_the_fermi_level_per_eV_per_atom": 0.34, "mean_states_per_eV_per_atom_in_ranges_from_the_fermi_level": {"−1.5 to 0 eV": 0.65, "−0.3 to 0 eV": 0.41, "0 to 0.3 eV": 0.69, "0 to 1.5 eV": 1.28}, "shares_at_the_fermi_level_percent": {"Mn 3d": 70, "Er 5d": 10, "the rest": 19}, "states_at_the_fermi_level_per_eV_per_atom_of_its_element": {"Er 5d": 0.47, "Mn 3d": 0.26}}, "ground_state": {"method": "r²SCAN", "program": "our DFT code", "energy_above_hull_meV_per_atom": 16, "magnetic_order_without_4f_moments": "antiferromagnetic", "kind_of_order_is_decided_in_this_method": false}, "notes_on_the_results": {"notes": ["Within 1.5 eV of the Fermi level the density of states, per eV and atom and averaged over about 0.1 eV, is highest (2.29) at +0.60 eV. Within 1.5 eV of the Fermi level it is lowest (0.34) at the Fermi level.", "The remaining notes are on the crystal's structure and ground state.", "Its volume ends 19% larger than in the measured structure from which it began, which is beyond the usual error.", "The crystal's relaxation began in space group I4/mmm with 13 atoms in the primitive cell, and didn't keep that symmetry.", "The magnetic order is undecided, since the runs disagree on how the lowest states rank.", "Against the structure on which the magnetic orders were first compared, the lowest one's relaxation strains the crystal by up to 1.9% and shifts atoms by up to 0.18 Å."]}, "run_times": {"this_property": ["Our DFT code, r²SCAN single point with density of states (26 atoms, 112 k-points, 832-point k-mesh for the density of states, spin-polarised): 3.5 min on 16 vCPUs (AMD EPYC)."]}}